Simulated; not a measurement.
{"formula": "CuZn2WO6", "space_group": "P2_1/c", "property": "altermagnetism and spin splitting", "method": {"name": "r²SCAN+U (U = 3 eV on Cu and 3 eV on W)", "program": "dft", "known_error": "Its classing of a given order agreed with a second analysis for all 137 antiferromagnets in our tests, so it is as sure as the calculated order and structure."}, "notes": ["In the calculated order, spins are opposed in all of the Cu–Cu pairs at 4.99 Å and in none at 5.08 Å. The real crystal's pattern can be another.", "The values leave out spin–orbit coupling.", "The remaining notes are on the crystal's structure and ground state.", "In our tests on ten oxides and oxychlorides of divalent Cu, the gap in r²SCAN with a U missed measured ones by 0.4 eV on average, and was from 1.0 too narrow to 0.4 too wide.", "r²SCAN+U can choose the wrong magnetic order, or give one to a crystal that really has none."], "structure": {"cell": {"a": 4.993, "b": 5.082, "c": 9.76, "beta": 121.46}, "sites": [["Cu", "2a", 0, 0, 0], ["Zn", "4e", 0.2287, 0.0267, 0.7352], ["W", "2d", 0.5, 0, 0.5], ["O", "4e", 0.2226, 0.699, 0.3989], ["O", "4e", 0.1345, 0.187, 0.4545], ["O", "4e", 0.4319, 0.115, 0.2964]], "relaxed_in": "r²SCAN+U (U = 3 eV on Cu and 3 eV on W)", "starting_structure": "a calculated one from the Alexandria database"}, "values": {"is_altermagnet": false, "largest_spin_moment_within_a_sphere_μB": 0.69, "best_other_order_less_best_altermagnet_meV_per_magnetic_atom": -7.8}, "ground_state": {"method": "r²SCAN+U", "program": "dft", "energy_above_hull_meV_per_atom": 95, "magnetic_order": "antiferromagnetic"}, "notes_on_the_results": {"notes": ["It isn't an altermagnet, since a translation takes one spin's atoms to the other's, which makes the two spins' bands the same at every k-point. Of the orders that were searched, the best altermagnet lies 7.8 meV per Cu higher. That compares the best order of each sort on the structure and k-points of the search's rougher runs, and so leaves out what each gains by relaxing.", "The remaining notes are on the crystal's structure and ground state.", "Another structure of this formula, one from the Materials Project in space group P1, lies 17 meV per atom below the crystal."]}}